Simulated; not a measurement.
{"formula": "Fe3Co4Ge", "space_group": "P4/mmm", "property": "surface energy and work function", "of": {"face": "(0 0 1)", "termination": "half a plane of FeGe, with 2 Co at 1.45 Å beneath it as cut"}, "method": {"name": "r²SCAN on a slab", "program": "dft", "known_error": "In our r²SCAN tests on four faces of Fe and Ni, work functions were 0.25 to 1.0 eV too low, and Fe's mean surface energy matched measurement; other magnets' are untested."}, "notes": ["The slab was started in the crystal's magnetic order, and no other was tried at the face.", "The surface stress is rough: in our test on one face of a metal, it went from 0.8 to 1.9 N/m with the mesh and the thickness.", "The moments are sizes, for each element's outermost atoms, however deep those lie. Each is within a sphere whose radius is about 0.4 of its atom's shortest bond, so a change in that bond at the face changes the value by that alone.", "The cut leaves half of one plane on each side, and a face that ends in a whole plane can have very different values.", "The slab is bare and stoichiometric. A learned potential (PET-OMat) chose its cut and starting positions, from which r²SCAN relaxed it. A reconstruction may have been missed, and no other thickness was tried.", "The remaining notes are on the crystal's structure and ground state.", "r²SCAN puts the magnetic metals Cr, Fe and Co too low in energy beside many of their compounds, so one that has been made can seem unstable, most of all where that element is among its competing phases.", "r²SCAN can give a metal moments that are too large, or that the real one lacks, and can choose the wrong order."], "values": {"surface_energy_J_per_m2": 2.48, "work_function_eV": 4.19, "tensile_surface_stress_averaged_over_directions_N_per_m": 3.1, "outer_atoms_move_out_from_slab_middle_A": {"Fe": -0.15, "Ge": -0.12}, "moment_within_spheres_of_topmost_atoms_μB": {"Fe": 3.13, "Co": 1.86}, "their_moment_within_spheres_in_the_crystal_μB": {"Fe": 3.1, "Co": 1.78}}, "structure": {"cell": {"a": 4.029, "c": 5.691}, "sites": [["Fe", "1a", 0, 0, 0], ["Fe", "1b", 0, 0, 0.5], ["Fe", "1c", 0.5, 0.5, 0], ["Co", "4i", 0, 0.5, 0.2458], ["Ge", "1d", 0.5, 0.5, 0.5]], "relaxed_in": "r²SCAN", "starting_structure": "a calculated one from the Alexandria database", "slab": {"atoms": 32, "thickness_A": 11.4, "surface_cell": {"a": 5.7, "b": 5.7, "gamma": 90.0}}}, "ground_state": {"method": "r²SCAN", "program": "dft", "energy_above_hull_meV_per_atom": 6, "magnetic_order": "ferromagnetic"}, "notes_on_the_results": {"notes": ["The cut breaks 24.6 Co–Ge (2.48 Å), 24.6 Fe–Co (2.48 Å), 18.5 Fe–Ge (2.85 Å), 12.3 Co–Co (2.89 Å) and 6.2 Fe–Fe (2.85 Å) bonds per nm², for the two new faces together.", "Another cut of this face gives 2.38 J/m², as the mean of its two sides."]}, "run_times": {"this_property": ["The learned potential PET-OMat, first guess at the structure, which DFT may not use (8 atoms): 8 s on 4 vCPUs (AMD EPYC).", "The learned potential PET-OMat, screening and relaxations of candidate slabs, 4 runs (at most 96 atoms): from 26 s (1 face) to 1.7 min (13 faces) on 16 vCPUs, summing to 3.5 min.", "r²SCAN relaxation in a fixed cell, 2 runs (spin-polarised, cell with vacuum, 5 steps): 77 s (16 atoms, 81 k-points) and 2.4 min (24 atoms, 63 k-points) on 4 vCPUs.", "r²SCAN single point, 4 runs (spin-polarised): from 98 s (16 atoms, 196 k-points, cell with vacuum) to 3.8 min (24 atoms, 140 k-points, cell with vacuum) on 4 vCPUs, summing to 10 min.", "r²SCAN relaxation in a fixed cell, 4 runs (spin-polarised, cell with vacuum): from 39 s (32 atoms, 49 k-points, 4 steps) to 11 min (64 atoms, 30 k-points, 6 steps) on 16 vCPUs, summing to 29 min.", "r²SCAN single point, 7 runs (spin-polarised): from 53 s (8 atoms, 2,240 k-points) to 8.4 min (64 atoms, 56 k-points, cell with vacuum) on 16 vCPUs, summing to 18 min.", "Together these used 14 vCPU-hours.", "These runs were for 6 cuts of its faces together."]}}